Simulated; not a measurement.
{"formula": "Zn3(BO3)2", "space_group": "C2/c", "property": "band gap", "method": {"name": "HSE06, without phonons or spin–orbit coupling, but for the values that name the coupling", "program": "dft"}, "notes": ["Coordinates of k are in the reciprocal axes of the conventional cell."], "structure": {"cell": {"a": 23.779, "b": 5.034, "c": 8.407, "beta": 103.23}, "sites": [["Zn", "8f", 0.0499, 0.1754, 0.1771], ["Zn", "8f", 0.1271, 0.3166, 0.8795], ["Zn", "8f", 0.2091, 0.3081, 0.211], ["B", "8f", 0.0654, 0.3231, 0.538], ["B", "8f", 0.1871, 0.1851, 0.5196], ["O", "8f", 0.0364, 0.1977, 0.3994], ["O", "8f", 0.0805, 0.1812, 0.6812], ["O", "8f", 0.0811, 0.4131, 0.0404], ["O", "8f", 0.1629, 0.3244, 0.3788], ["O", "8f", 0.1843, 0.0876, 0.0199], ["O", "8f", 0.2153, 0.3154, 0.6596]], "relaxed_in": "r²SCAN", "starting_structure": "a measured one from the Crystallography Open Database"}, "values": {"band_gap_eV": 4.79, "gap_type": "indirect", "valence_top_at": "zone-boundary point k = (0.5, 0.5, 0)", "conduction_bottom_at": "Γ", "least_direct_gap_eV": 4.98, "least_direct_gap_at": "Γ", "band_gap_with_spin_orbit_eV": 4.79}, "ground_state": {"method": "r²SCAN", "program": "dft", "energy_above_hull_meV_per_atom": 28, "band_gap_eV": 3.42, "magnetic_order": "none"}, "notes_on_the_results": {"notes": ["Spin–orbit coupling doesn't change the gap in r²SCAN on this structure, and so is taken not to change HSE06's."], "on_the_method": {"known_error": "In our tests on crystals other than halides to which it gave 4 to 6 eV, HSE06 missed 14 measured band gaps by 0.4 eV on average, nearly always too narrow, and 28 edges of absorption by as much, either way."}}, "run_times": {"this_property": ["HSE06 single point with band energies (44 atoms, 15 k-points, bands at 5 k-points): 51 s on 16 vCPUs (AMD EPYC).", "r²SCAN+SOC single point with band energies (44 atoms, 25 k-points, with a search for the band edges over many further k-points): 47 s on 16 vCPUs (AMD EPYC).", "Together these used 26 vCPU-minutes.", "Of these, the runs added for a study of the band edges with spin–orbit coupling (methods run: r²SCAN+SOC) used 13 vCPU-minutes.", "A calculation may also rest on runs that weren't added for it."]}}